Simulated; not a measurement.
{"formula": "Ti2CrSi2", "space_group": "P4/mbm", "property": "Bader charges", "method": {"name": "r²SCAN, with Bader's analysis of the density", "program": "our DFT code", "known_error": "In our tests on over 100 crystals, our DFT code's and VASP's mean charges of an element differed by 0.01 e in the median, and by about 0.3 e at most, in perchlorates, where our DFT code's match a calculation with all the electrons."}, "notes": ["A Bader charge is not an oxidation state: in a salt it's usually smaller, and in an alloy it also counts how the atoms share the space.", "Our own script averages the atoms' charges, and gives any maximum of the density on a bond between two like atoms of a non-metal or metalloid to those atoms.", "Electrons between the atoms, as in an electride, count as an atom's unless the density has a maximum there.", "The remaining notes are on the crystal's structure and ground state.", "r²SCAN puts the magnetic metals Cr, Fe and Co too low in energy beside many of their compounds, so one that has been made can seem unstable, most of all where that element is among its competing phases.", "r²SCAN can give a metal moments that are too large, or that the real one lacks, and can choose the wrong order."], "values": {"mean_charges_e": {"Ti": 1.27, "Cr": 0.2, "Si": -1.37}, "mean_basin_volumes_Å3": {"Ti": 10.3, "Cr": 14.2, "Si": 18.2}}, "structure": {"cell": {"a": 6.355, "c": 3.531}, "sites": [["Ti", "4g", 0.1707, 0.6707, 0], ["Cr", "2b", 0, 0, 0.5], ["Si", "4h", 0.3685, 0.8685, 0.5]], "relaxed_in": "r²SCAN", "starting_structure": "a calculated one from the Alexandria database"}, "ground_state": {"method": "r²SCAN", "program": "our DFT code", "energy_above_hull_meV_per_atom": 46, "magnetic_order": "ferromagnetic"}, "run_times": {"this_property": ["Our DFT code, r²SCAN single point with Bader charges (10 atoms, 648 k-points, spin-polarised): 30 s on 16 vCPUs (Intel Xeon)."]}}